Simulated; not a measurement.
{"formula": "PdAgZn6", "space_group": "P-6m2", "property": "plasma frequency and Fermi velocity", "method": {"name": "r²SCAN", "program": "The DFT code and BoltzTraP2 26.3.1", "known_error": "In our tests on 28 metals, its plasma frequencies missed the measured ones by 13% in the median and were mostly too high, most of all in the magnets Fe and FeSn, at 1.7 and 2.6 times the measured."}, "notes": ["BoltzTraP2 interpolated the bands from 812 irreducible k-points. The sums over the Fermi surface are at 300 K, without spin–orbit coupling. The plasma frequency is Drude's, unscreened. All electrons are taken to have one mean free path λ, which isn't calculated. Correlations that make electrons heavier are left out."], "values": {"plasma_frequency_eV": 8.27, "rms_fermi_velocity_1e5_m_per_s": 12.0, "resistivity_times_mean_free_path_1e-16_ohm_m2": 8.91, "lowest_plasma_frequency_eV": 8.06, "highest_plasma_frequency_eV": 8.69, "resistivity_times_mean_free_path_along_best_axis_1e-16_ohm_m2": 8.2, "resistivity_times_mean_free_path_along_worst_axis_1e-16_ohm_m2": 9.31}, "structure": {"cell": {"a": 5.476, "c": 4.406}, "sites": [["Pd", "1a", 0, 0, 0], ["Ag", "1d", "1/3", "2/3", 0.5], ["Zn", "3j", 0.5026, 0.4974, 0], ["Zn", "3k", 0.8344, 0.1656, 0.5]], "relaxed_in": "r²SCAN", "starting_structure": "a calculated one from the Alexandria database"}, "ground_state": {"method": "r²SCAN", "program": "dft", "energy_above_hull_meV_per_atom": 31, "magnetic_order": "none"}, "notes_on_the_results": {"notes": ["The plasma frequency is 8.06 eV in the ab plane and 8.69 along c, with a root mean square of 8.27. On their own k-mesh, these sums have 0.26 states per eV and atom at the Fermi level.", "The resistivity times λ is 9.31 × 10⁻¹⁶ Ω m² in the ab plane and 8.20 along c, with a harmonic mean of 8.91.", "The remaining notes are on the crystal's structure and ground state.", "The crystal's relaxation began in space group Amm2 with 8 atoms in the primitive cell, and ended within 0.03 Å of the higher symmetry of space group P-6m2."]}, "run_times": {"this_property": ["r²SCAN single point with band energies (8 atoms, 360 k-points, bands at 120 k-points): 25 s on 4 vCPUs (AMD EPYC).", "r²SCAN single point with band energies, 4 runs (8 atoms, 360 k-points): from 11 s (bands at 320 k-points) to 28 s (bands at 812 k-points) on 16 vCPUs (AMD EPYC), summing to 68 s.", "BoltzTraP2, band interpolation and Boltzmann transport, 3 runs (8 atoms, 5 bands): from 11 s (120 irreducible k-points) to 13 s (812 irreducible k-points) on 4 vCPUs (AMD EPYC), summing to 35 s.", "Together these used 22 vCPU-minutes."]}}